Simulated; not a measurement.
{"formula": "CsNb4Cl11", "space_group": "Pmma", "property": "Bader charges", "method": {"name": "r²SCAN, with Bader's analysis of the density", "program": "our DFT code", "known_error": "In our tests on over 100 crystals, our DFT code's and VASP's mean charges of an element differed by 0.01 e in the median, and by about 0.3 e at most, in perchlorates, where our DFT code's match a calculation with all the electrons."}, "notes": ["Sites are numbered by element in the order of the structure's list, and are given only where an element's atoms differ by 0.05 e or more.", "A Bader charge is not an oxidation state: in a salt it's usually smaller, and in an alloy it also counts how the atoms share the space.", "Our own script averages the atoms' charges, and gives any maximum of the density on a bond between two like atoms of a non-metal or metalloid to those atoms."], "caution": "The crystal's structure or ground state is in some doubt; see the notes after the results.", "structure": {"cell": {"a": 16.232, "b": 6.977, "c": 6.922}, "sites": [["Cs", "2e", 0.25, 0, 0.4806], ["Nb", "4g", 0, 0.2874, 0], ["Nb", "4j", 0.1406, 0.5, 0.8798], ["Cl", "2f", 0.25, 0.5, 0.6001], ["Cl", "4i", 0.0831, 0, 0.133], ["Cl", "4j", 0.0862, 0.5, 0.2084], ["Cl", "4k", 0.25, 0.2678, 0.0124], ["Cl", "8l", 0.0774, 0.2493, 0.6898]], "relaxed_in": "r²SCAN", "starting_structure": "a measured one from the Crystallography Open Database"}, "values": {"mean_charges_e": {"Cs": 0.9, "Nb": 1.54, "Cl": -0.64}, "charges_of_unlike_sites_e": {"Nb1": 1.47, "Nb2": 1.61, "Cl1": -0.69, "Cl2": -0.68, "Cl3": -0.61, "Cl4": -0.66, "Cl5": -0.61}, "mean_basin_volumes_Å3": {"Cs": 38.3, "Nb": 13.4, "Cl": 27.2}}, "ground_state": {"method": "r²SCAN", "program": "our DFT code", "energy_above_hull_meV_per_atom": 0, "magnetic_order": "none"}, "notes_on_the_results": {"notes": ["The remaining notes are on the crystal's structure and ground state.", "Its volume ends 5% larger than in the measured structure from which it began, which is beyond the usual error.", "At its size, the gap in r²SCAN is typically 20 to 40% too narrow, by our tests, and can be under half the real one."]}, "run_times": {"this_property": ["Our DFT code, r²SCAN single point with Bader charges (32 atoms, 60 k-points): 24 s on 16 vCPUs (AMD EPYC)."]}}